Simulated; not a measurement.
{"formula": "La2Al3", "space_group": "Cmce", "property": "Bader charges", "method": {"name": "r²SCAN, with Bader's analysis of the density", "program": "our DFT code", "known_error": "In our tests on over 100 crystals, our DFT code's and VASP's mean charges of an element differed by 0.01 e in the median, and by about 0.3 e at most, in perchlorates, where our DFT code's match a calculation with all the electrons."}, "notes": ["Sites are numbered by element in the order of the structure's list, and are given only where an element's atoms differ by 0.05 e or more.", "A Bader charge is not an oxidation state: in a salt it's usually smaller, and in an alloy it also counts how the atoms share the space.", "Our own script averages the atoms' charges, and gives any maximum of the density on a bond between two like atoms of a non-metal or metalloid to those atoms.", "Electrons between the atoms, as in an electride, count as an atom's unless the density has a maximum there."], "values": {"mean_charges_e": {"La": 1.16, "Al": -0.77}, "charges_of_unlike_sites_e": {"Al1": -0.61, "Al2": -0.86}, "mean_basin_volumes_Å3": {"La": 26.1, "Al": 25.4}}, "structure": {"cell": {"a": 5.673, "b": 11.013, "c": 8.217}, "sites": [["La", "8f", 0, 0.156, 0.4008], ["Al", "4a", 0, 0, 0], ["Al", "8e", 0.25, 0.4054, 0.25]], "relaxed_in": "r²SCAN", "starting_structure": "a calculated one from the Alexandria database"}, "ground_state": {"method": "r²SCAN", "program": "our DFT code", "energy_above_hull_meV_per_atom": 40, "magnetic_order": "none"}, "run_times": {"this_property": ["Our DFT code, r²SCAN single point with Bader charges (10 atoms, 400 k-points): 33 s on 4 vCPUs (AMD EPYC)."]}}